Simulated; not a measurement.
{"material": "amorphous B₃₇N₃₂H₃₁ at 2.405 g/cm³", "family": "covalent amorphous films", "design": {"base": "B", "second": "H", "second_percent": 31, "third": "N", "third_percent": 32, "fourth": null, "fourth_percent": 0, "packing": 86}, "nominal_atomic_percent": {"B": 37.0, "H": 31.0, "N": 32.0}, "method": "One cell of this glass, which learned potentials quenched from the melt and DFT then relaxed. One cell's values scatter about the glass's. Springs hindered gas molecules from forming while it was hot, and where there is Si they also hinder any O from bonding to C or H. The density is an input. So fast a quench leaves far more dangling bonds than a real film has, and the composition may really crystallise or unmix. VASP then calculated the cells in r²SCAN+rVV10 at one k-point, without spin. A cell counts as relaxed if no force is over 0.15 eV/Å. A learned potential proposes how the ions follow a strain or a field, and directions in which it slides are pinned. That can leave one cell's modulus a fifth too high. The moduli are Voigt's averages, an upper bound. Neighbours are counted within 0.4 Å of the sum of their covalent radii but not across four-membered rings, and their means are over the atoms other than hydrogen. The mean bond length averages each kind of bond's median, and leaves out bonds to hydrogen. The formation energy is from the elements' crystals and molecules, whose runs had their own cutoff and k-meshes, with no correction. The electrons' responses are plain r²SCAN's. The spectrum is of independent electrons on a finer mesh, with the empty bands raised by HSE06's shift. The index is at 633 nm, from ε∞ in a finite field, with that spectrum's dispersion. A defect's absorption can pull a cell's index below √ε∞.", "check_against_measurements": {"summary": "Against measurements on deposited films, at their measured densities, this method's mean error, and its root-mean-square error in a change, were: Young's modulus 15% high and 31% (9 cases, and 4 with no value); index 31% high and 76% (10 cases, and 7 with no value); dielectric constant κ 4% low and 23% (13 cases, and 1 with no value). Over amorphous materials of all sorts, they were 1% high and 2% for 50 bond lengths, and 1% high and 13% for 53 coordination numbers. The index did no better than predicting no change. No formation energy or thermal conductivity was compared.", "properties": {"Young's modulus": {"bar": "missed, with an error in a change of 31%, against a bar of 22% and 143% for predicting no change", "least_change_taken_as_resolved": "37%"}, "dielectric constant κ": {"bar": "missed, with an error in a change of 23%, against a bar of 15% and 40% for predicting no change", "least_change_taken_as_resolved": "27%"}, "mean bond length": {"bar": "missed, with an error in a change of 2.7% among films, against a bar of 2% and 22% for predicting no change", "least_change_taken_as_resolved": "4%"}, "mean coordination number": {"bar": "missed, with an error in a change of 13% (15% among films), against a bar of 10% and 69% for predicting no change", "least_change_taken_as_resolved": "17%"}}, "failed": {"refractive index": "an error in a change of 76%, against a bar of 3.5% and 18% for predicting no change"}}, "atoms_in_the_cell": {"B": 47, "H": 40, "N": 41}, "density_g_per_cm3": 2.405, "youngs_modulus_gpa": 289.723, "mean_coordination": 3.67, "mean_bond_length_angstrom": 1.526, "formation_energy_ev_per_atom": -0.57, "pressure_gpa": 10.764, "static_dielectric_constant": 7.554, "refractive_index": 2.177, "bulk_modulus_gpa": 178.551, "shear_modulus_gpa": 117.816, "electronic_dielectric_constant": 4.517, "hse06_gap_between_levels_at_gamma_ev": 2.831, "failures": [], "structure_from_the_learned_potential": {"cubic_cell_side_angstrom": 9.186, "positions_angstrom": {"B": [[3.281, 4.965, 1.373], [7.401, 8.957, 8.138], [0.687, 0.894, 2.703], [0.086, 4.881, 4.676], [4.755, 3.179, 8.056], [1.87, 5.56, 3.259], [5.119, 3.787, 4.755], [4.901, 2.06, 2.898], [5.5, 7.425, 8.908], [3.107, 1.317, 6.726], [1.345, 7.518, 8.055], [1.652, 1.425, 4.601], [6.291, 2.566, 0.63], [5.322, 0.378, 5.997], [7.999, 6.268, 5.3], [8.485, 1.706, 8.988], [6.674, 6.544, 1.971], [1.669, 7.825, 5.557], [5.413, 7.644, 2.581], [0.127, 8.541, 0.698], [0.972, 7.79, 2.936], [2.891, 1.531, 0.835], [2.57, 3.888, 7.074], [7.263, 4.242, 3.659], [7.122, 8.111, 2.611], [7.56, 0.885, 6.919], [3.206, 8.307, 0.328], [4.46, 5.576, 7.406], [5.91, 4.185, 1.92], [5.885, 5.026, 0.093], [1.973, 1.886, 2.948], [8.645, 7.973, 4.796], [0.32, 4.855, 7.262], [3.693, 7.775, 4.338], [7.989, 6.516, 8.646], [8.638, 2.295, 4.384], [0.663, 2.245, 6.774], [3.063, 2.468, 4.446], [4.856, 0.707, 8.586], [5.659, 5.979, 4.272], [8.634, 7.603, 6.426], [3.701, 8.01, 7.066], [1.231, 6.279, 0.996], [6.986, 2.189, 4.973], [8.328, 4.261, 0.511], [7.457, 0.905, 3.809], [6.257, 7.161, 6.611]], "H": [[4.806, 5.061, 4.476], [3.091, 8.395, 3.511], [7.901, 2.926, 7.349], [2.896, 1.351, 2.337], [4.101, 3.068, 6.268], [1.053, 5.753, 7.395], [8.256, 0.318, 6.091], [3.227, 2.686, 0.72], [8.125, 2.047, 2.284], [7.853, 7.106, 2.219], [4.961, 0.194, 4.883], [4.821, 5.944, 1.674], [2.458, 5.481, 8.699], [0.054, 3.885, 2.881], [1.645, 2.97, 2.566], [4.627, 0.929, 2.781], [6.071, 8.455, 6.184], [7.335, 1.801, 0.518], [2.553, 3.427, 4.952], [8.785, 4.945, 1.378], [5.983, 2.148, 6.833], [7.798, 4.391, 6.017], [0.542, 2.735, 1.318], [4.813, 8.493, 2.057], [6.659, 8.348, 4.583], [7.517, 4.706, 7.885], [6.365, 1.214, 3.466], [4.503, 7.356, 0.44], [7.335, 8.922, 1.798], [0.8, 3.189, 8.995], [3.508, 4.243, 3.287], [2.793, 7.842, 1.327], [6.206, 9.046, 0.706], [8.439, 6.108, 4.139], [1.724, 1.359, 0.644], [2.039, 4.739, 5.085], [1.292, 0.284, 7.152], [4.842, 4.005, 5.857], [2.653, 5.925, 6.469], [1.746, 1.241, 8.386]], "N": [[4.845, 7.106, 3.789], [6.841, 4.001, 0.66], [4.368, 2.847, 3.948], [2.878, 1.245, 5.272], [7.599, 7.456, 7.48], [3.181, 5.199, 6.929], [0.522, 1.951, 5.284], [1.192, 3.622, 7.192], [0.375, 7.151, 0.071], [2.244, 5.399, 0.495], [5.25, 4.559, 8.01], [1.418, 5.366, 4.586], [6.553, 3.523, 4.623], [8.378, 5.034, 8.338], [2.947, 4.876, 2.727], [1.141, 6.47, 2.414], [6.53, 5.304, 2.94], [8.41, 2.062, 7.496], [8.567, 1.499, 3.02], [0.031, 2.922, 0.451], [7.498, 8.57, 4.043], [4.763, 5.014, 1.201], [6.361, 1.503, 6.14], [5.402, 2.141, 8.7], [1.688, 1.195, 7.364], [3.594, 2.79, 7.143], [5.753, 2.724, 2.014], [3.09, 7.7, 5.666], [6.537, 6.303, 5.441], [8.684, 3.851, 3.73], [4.28, 0.319, 7.112], [0.674, 8.814, 1.996], [0.843, 8.099, 4.375], [3.736, 0.474, 0.355], [0.821, 7.734, 6.747], [4.972, 6.997, 7.448], [8.605, 0.243, 9.068], [6.619, 6.432, 0.333], [8.64, 4.971, 5.982], [2.706, 7.819, 8.216], [6.016, 8.859, 8.908]]}}, "structure_relaxed_by_dft": {"cubic_cell_side_angstrom": 9.186, "positions_angstrom": {"B": [[3.411, 4.999, 1.332], [7.361, 8.937, 8.2], [0.697, 0.87, 2.646], [0.243, 4.712, 4.711], [4.773, 3.17, 8.035], [1.933, 5.525, 3.201], [5.145, 3.73, 4.731], [4.952, 1.986, 2.869], [5.461, 7.398, 8.904], [3.102, 1.347, 6.752], [1.301, 7.549, 8.059], [1.693, 1.495, 4.644], [6.322, 2.539, 0.609], [5.297, 0.347, 6.024], [7.948, 6.337, 5.368], [8.501, 1.685, 8.986], [6.481, 6.497, 1.932], [1.621, 7.867, 5.564], [5.329, 7.593, 2.591], [0.131, 8.503, 0.706], [1.001, 7.742, 2.914], [2.874, 1.478, 0.828], [2.558, 3.893, 7.055], [7.26, 4.273, 3.635], [7.094, 8.055, 2.544], [7.53, 0.859, 6.955], [3.218, 8.261, 0.34], [4.492, 5.547, 7.368], [5.86, 4.108, 1.865], [5.853, 4.952, 0.061], [1.973, 1.874, 2.972], [8.594, 7.787, 4.647], [0.312, 4.885, 7.224], [3.69, 7.802, 4.389], [7.974, 6.501, 8.658], [8.668, 2.315, 4.305], [0.649, 2.246, 6.763], [3.094, 2.495, 4.429], [4.841, 0.696, 8.607], [5.635, 5.991, 4.321], [8.567, 7.81, 6.472], [3.648, 8.037, 7.081], [1.26, 6.243, 0.965], [6.946, 2.15, 4.906], [8.338, 4.246, 0.462], [7.507, 0.871, 3.84], [6.211, 7.147, 6.656]], "H": [[4.801, 5.026, 4.529], [3.1, 8.436, 3.55], [7.874, 2.884, 7.342], [2.937, 1.389, 2.395], [4.082, 3.078, 6.274], [1.039, 5.792, 7.36], [8.238, 0.051, 6.135], [3.17, 2.634, 0.691], [8.043, 1.98, 2.256], [7.938, 7.22, 2.197], [4.91, 0.233, 4.911], [5.129, 6.594, 1.867], [2.476, 5.451, 8.673], [0.032, 3.932, 2.809], [1.63, 2.948, 2.556], [4.675, 0.846, 2.788], [6.01, 8.439, 6.165], [7.363, 1.765, 0.475], [2.656, 3.503, 4.933], [8.801, 4.941, 1.33], [6.009, 2.135, 6.787], [7.823, 4.439, 5.947], [0.567, 2.762, 1.285], [4.791, 8.485, 2.062], [6.592, 8.344, 4.549], [7.501, 4.706, 7.839], [6.351, 1.299, 3.751], [4.435, 7.322, 0.407], [7.235, 8.96, 1.8], [0.818, 3.18, 8.943], [3.589, 4.27, 3.257], [2.832, 7.763, 1.338], [6.134, 8.996, 0.75], [8.323, 6.495, 4.143], [1.7, 1.283, 0.691], [2.123, 5.359, 5.286], [1.293, 0.294, 7.146], [4.863, 3.899, 5.845], [2.633, 6.006, 6.701], [1.688, 1.255, 8.395]], "N": [[4.835, 7.138, 3.906], [6.877, 3.967, 0.634], [4.412, 2.802, 3.898], [2.899, 1.276, 5.3], [7.554, 7.466, 7.509], [3.188, 5.194, 6.923], [0.49, 1.948, 5.263], [1.164, 3.643, 7.138], [0.35, 7.122, 0.067], [2.29, 5.391, 0.473], [5.328, 4.532, 7.895], [1.458, 5.3, 4.532], [6.596, 3.521, 4.626], [8.368, 5.032, 8.288], [3.037, 4.903, 2.695], [1.154, 6.424, 2.388], [6.494, 5.315, 2.966], [8.398, 2.021, 7.478], [8.552, 1.481, 2.993], [0.055, 2.914, 0.411], [7.44, 8.56, 4.01], [4.772, 4.741, 1.073], [6.386, 1.453, 6.116], [5.414, 2.122, 8.689], [1.667, 1.217, 7.371], [3.583, 2.805, 7.165], [5.873, 2.619, 2.033], [3.034, 7.725, 5.695], [6.517, 6.295, 5.512], [8.704, 3.894, 3.688], [4.27, 0.323, 7.141], [0.705, 8.784, 1.986], [0.811, 8.039, 4.353], [3.741, 0.438, 0.4], [0.771, 7.833, 6.755], [4.94, 6.991, 7.458], [8.605, 0.211, 9.077], [6.574, 6.404, 0.328], [8.651, 5.05, 5.896], [2.663, 7.825, 8.229], [5.988, 8.835, 8.938]]}}, "run_times": ["melt and quenches on learned NEPs in LAMMPS, and an anneal on PET-MAD-S 1.6, 6 runs (126 to 130 atoms): 6,011 to 6,197 s each on 4 vCPUs (AMD EPYC).", "r²SCAN+rVV10 relaxation in VASP, 5 runs (126 to 130 atoms): 467 to 1,145 s each on 16 vCPUs (AMD EPYC, Intel Xeon).", "r²SCAN response to a field in VASP, 3 runs (128 to 130 atoms): 331 to 603 s each on 16 vCPUs (AMD EPYC, Intel Xeon).", "r²SCAN+rVV10 force constants in VASP, with no result: 330 s on 16 vCPUs (Intel Xeon).", "r²SCAN+rVV10 elastic constants in VASP, 5 runs (126 to 130 atoms): 714 to 1,464 s each on 16 vCPUs (AMD EPYC, Intel Xeon).", "HSE06 levels in VASP, 3 runs (128 to 130 atoms): 73 to 80 s each on 16 vCPUs (AMD EPYC, Intel Xeon).", "r²SCAN optical spectrum in VASP, 3 runs (128 to 130 atoms): 215 to 810 s each on 16 vCPUs (AMD EPYC, Intel Xeon).", "r²SCAN+rVV10 force constants in VASP, 2 runs (128 to 130 atoms): 788 to 1,363 s each on 16 vCPUs (AMD EPYC)."]}